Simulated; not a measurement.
{"formula": "LaRh2GaGe", "space_group": "I4mm", "property": "orbital make-up of the electronic states", "method": {"name": "r²SCAN, with Löwdin's projections of the states", "program": "our DFT code", "known_error": "In our tests on 61 crystals, our DFT code and VASP agreed within 0.05 eV on a centre and 1 point on a share nine times in ten, but another choice of orbitals often changes a share by 10 to 60% of itself, and typically moves a centre by 0.1 eV, or by 0.3 for an early metal's d and 0.7 for a metal's p."}, "notes": ["Our DFT code projects the states on free atoms' orbitals, made orthogonal by Löwdin's method, and our own script averages over energy, so counts and shares are approximate.", "A shell's centre is the mean energy of the middle 80% of its filled states, over all its element's atoms, and its marks are the means around their 10% and 90% points. Its count includes its share of the bonds, so a formally empty shell has one too.", "Energies are from the Fermi level, and states are counted down to −12 eV, or −17 for La 5d, Ga 4s, Ga 4p, Ge 4s and Ge 4p. A shell may have gaps between its marks, so its centre is a mean and needn't be a level. Weight in a distant band can pull a mark far out, and the centre too.", "Densities of states are of both spins, and are converged to about 5%, except beside narrow peaks and in dips. Those at the Fermi level are averaged over about 0.1 eV, so beside a steep edge they take in its tail.", "The rest of the states lies in shells that aren't named, such as most elements' outer s, or in no orbital, as between the atoms. Most metals' empty p shells aren't projected on, so their neighbours' counts and shares take in part of that weight.", "The d shell of La is wide enough to take in part of the neighbours' states, so its weight in the filled states and at the Fermi level can be too high.", "The f shell of La is empty in the free atom, so its count is mixed in from other states, and its weight in the filled states and at the Fermi level depends much on the projection."], "values": {"filled_shells": {"La 5d": {"electrons_per_atom": 2.0, "centre_eV": -2.72, "lower_mark_eV": -7.4, "upper_mark_eV": -0.3}, "La 4f": {"electrons_per_atom": 0.2, "centre_eV": -2.02, "lower_mark_eV": -4.9, "upper_mark_eV": -0.3}, "Rh 4d": {"electrons_per_atom": 8.3, "centre_eV": -2.79, "lower_mark_eV": -4.7, "upper_mark_eV": -1.4}, "Ga 4s": {"electrons_per_atom": 1.1, "centre_eV": -6.83, "lower_mark_eV": -8.3, "upper_mark_eV": -2.5}, "Ga 4p": {"electrons_per_atom": 2.1, "centre_eV": -2.87, "lower_mark_eV": -5.8, "upper_mark_eV": -0.7}, "Ge 4s": {"electrons_per_atom": 1.3, "centre_eV": -9.34, "lower_mark_eV": -10.0, "upper_mark_eV": -4.7}, "Ge 4p": {"electrons_per_atom": 2.7, "centre_eV": -3.42, "lower_mark_eV": -5.5, "upper_mark_eV": -0.8}}, "states_at_the_fermi_level_per_eV_per_atom": 0.51, "mean_states_per_eV_per_atom_in_ranges_from_the_fermi_level": {"−1.5 to 0 eV": 0.46, "−0.3 to 0 eV": 0.44, "0 to 0.3 eV": 0.46, "0 to 1.5 eV": 0.62}, "shares_at_the_fermi_level_percent": {"La 5d": 34, "Rh 4d": 28, "Ge 4p": 12, "Ga 4p": 12, "La 4f": 3, "Ga 4s": 2, "Ge 4s": 1, "the rest": 8}, "states_at_the_fermi_level_per_eV_per_atom_of_its_element": {"La 5d": 0.87, "La 4f": 0.079, "Rh 4d": 0.36, "Ga 4s": 0.04, "Ga 4p": 0.3, "Ge 4s": 0.029, "Ge 4p": 0.32}}, "structure": {"cell": {"a": 4.241, "c": 10.442}, "sites": [["La", "2a", 0, 0, 0], ["Rh", "4b", 0, 0.5, 0.2465], ["Ga", "2a", 0, 0, 0.3691], ["Ge", "2a", 0, 0, 0.6296]], "relaxed_in": "r²SCAN", "starting_structure": "a calculated one from the Open Quantum Materials Database"}, "ground_state": {"method": "r²SCAN", "program": "our DFT code", "energy_above_hull_meV_per_atom": 0, "magnetic_order": "none"}, "notes_on_the_results": {"notes": ["Within 1.5 eV of the Fermi level the density of states, per eV and atom and averaged over about 0.1 eV, is highest (0.94) at +0.80 eV. Within 1.5 eV of the Fermi level it is lowest (0.32) at −1.10 eV."]}, "run_times": {"this_property": ["Our DFT code, r²SCAN single point with density of states (5 atoms, 9×9×9 k-mesh, 17×17×17 k-mesh for the density of states): 85 s on 4 vCPUs (AMD EPYC)."]}}